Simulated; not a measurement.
{"material": "amorphous C₄₆Si₃₅B₁₁H₈ at 2.698 g/cm³", "nominal_atomic_percent": {"B": 11.0, "C": 46.0, "H": 8.0, "Si": 35.0}, "how_its_cells_were_made": "Learned potentials (NEPs) cooled 6 melts of about 106 atoms (starting temperature 3700 to 4000 K) at 8.2 to 33 K/ps, at the stated density. Of several coolings of each, the amorphous one of lowest energy was annealed by the learned potential PET-MAD. The amorphous ones were 5 from the NEP fitted to PBEsol. VASP, in r²SCAN+rVV10 without spin, then relaxed each glass's atoms at 0 K. Springs hindered gas molecules from forming while it was hot. The density is an input. So fast a quench leaves far more dangling bonds than a real film has, and the composition may really crystallise or unmix.", "remarks": ["Some of these results are doubtful; see the notes after them."], "cell": "Number 1 of 5. One cell's values scatter about the glass's.", "atoms_in_the_cell": {"B": 12, "C": 49, "H": 8, "Si": 37}, "structure": {"method": "A learned potential's quench, last relaxed in r²SCAN+rVV10 by our DFT code.", "cubic_cell_side_angstrom": 10.281, "positions_angstrom": {"B": [[3.34, 0.81, 4.23], [6.04, 5.73, 0.89], [5.13, 8.08, 1.87], [8.28, 4.69, 0.31], [1.96, 0.08, 7.67], [0.2, 5.62, 6.89], [0.76, 7.56, 0.53], [1.21, 4.11, 4.6], [8.04, 4.93, 2.71], [2.36, 7.82, 2.56], [5.35, 2.14, 3.8], [6.59, 4.77, 6.53]], "C": [[5.39, 2.57, 9.64], [6.46, 1.09, 7.04], [10.16, 7.06, 7.49], [7.74, 3.89, 6.37], [9.72, 4.06, 0.62], [7.65, 1.77, 1.43], [3.27, 0.66, 0.24], [4.12, 8.2, 9.67], [0.23, 5.27, 5.34], [3.89, 4.98, 4.94], [9.42, 2.0, 5.99], [1.5, 9.21, 8.84], [2.98, 7.41, 6.96], [9.02, 6.21, 2.72], [0.23, 0.88, 0.5], [8.77, 3.74, 3.45], [9.1, 8.23, 5.02], [1.64, 2.88, 5.5], [1.49, 4.14, 3.09], [2.48, 1.07, 2.92], [1.67, 6.45, 10.03], [9.07, 9.87, 7.94], [3.75, 0.15, 7.74], [3.28, 3.98, 7.55], [9.93, 0.72, 3.56], [1.55, 8.67, 1.49], [8.24, 9.29, 2.12], [7.07, 4.66, 1.41], [5.56, 5.51, 7.07], [0.32, 4.43, 7.98], [6.19, 8.39, 7.44], [4.78, 2.54, 2.36], [1.24, 9.86, 6.16], [3.77, 7.22, 2.09], [4.34, 1.88, 4.95], [6.85, 1.56, 4.14], [6.38, 7.26, 1.23], [6.86, 7.55, 8.55], [6.95, 0.15, 4.29], [5.3, 9.68, 2.11], [1.71, 7.48, 3.97], [8.53, 2.31, 8.86], [3.89, 9.71, 4.9], [1.27, 1.55, 8.15], [7.97, 5.25, 9.17], [2.38, 3.4, 0.17], [9.51, 7.84, 0.07], [4.88, 5.39, 10.09], [6.37, 10.15, 9.72]], "H": [[9.14, 9.7, 1.67], [5.91, 7.92, 4.2], [8.16, 7.74, 5.3], [2.24, 6.57, 4.26], [3.22, 5.23, 4.13], [4.92, 5.09, 4.58], [6.34, 7.99, 6.44], [4.06, 6.34, 2.68]], "Si": [[4.71, 0.65, 6.28], [4.23, 8.57, 7.83], [6.23, 5.81, 8.72], [9.7, 1.36, 7.74], [1.77, 1.68, 9.94], [4.62, 0.78, 9.33], [4.0, 3.82, 9.38], [8.76, 3.99, 8.08], [5.96, 8.3, 9.97], [0.62, 1.2, 5.15], [3.55, 6.65, 0.23], [10.15, 4.51, 2.37], [8.65, 9.65, 3.92], [9.16, 2.21, 0.35], [0.96, 4.64, 9.86], [5.44, 9.32, 3.97], [2.66, 9.23, 10.27], [0.91, 0.19, 2.18], [8.29, 7.55, 1.57], [7.57, 2.02, 5.91], [7.18, 9.87, 7.96], [4.02, 0.79, 1.9], [6.18, 2.97, 1.17], [8.74, 6.99, 8.84], [8.46, 2.0, 3.1], [3.46, 3.31, 5.66], [3.79, 5.67, 6.67], [6.93, 0.05, 1.27], [9.97, 8.78, 6.62], [1.55, 7.43, 8.31], [1.56, 3.19, 7.34], [2.67, 3.05, 2.17], [6.75, 1.98, 8.63], [10.09, 9.56, 9.57], [9.23, 3.87, 5.25], [10.15, 6.82, 4.21], [2.43, 8.57, 5.41]]}}, "density": {"method": "It's an input.", "g_per_cm3": 2.7}, "pressure": {"method": "The static pressure at that density, in r²SCAN+rVV10 by our DFT code.", "known_error": "It was within 1.5 GPa of VASP's in 19 films. It depends on the quench, and isn't a prediction of a deposited film's stress.", "gpa": -5.1}, "thermal_conductivity": {"method": "Calculated by the harmonic theory of Allen and Feldman, in r²SCAN+rVV10 without spin, by our plane-wave PAW DFT code. That relaxed the cell's atoms again at its volume, to 0.003 eV/Å, and found its force constants by perturbation theory, at 500 eV and the k-point (¼, ¼, ¼). They were interpolated to 4×4×4 wavevectors, with the long-ranged forces of the Born charges. A mode's diffusivity sums its couplings to the others by the heat flux, and we gave that sum's delta function a Gaussian's standard deviation of 1.9 meV, which is four spacings of the lower half of the modes. The modes have Bose–Einstein statistics, and the structure is frozen at every temperature. Anharmonicity, the long free paths of sound waves, any electrons' heat and a film's interfaces are left out.", "known_error": "It failed its check, and can read far too low. For 17 films of silicon nitride, silicon and carbon at room temperature, it gave a median 0.7 of the measured value, and 0.4 to 1.0 for eight in ten. It told them apart no better than one constant does. Hydrogenated silicon came out at a third of the measured value, and a bulk diamond-like carbon at under a tenth. Three carbon films read 0.8 to 1.5 at room temperature, and 0.4 to 0.9 at 100 K.", "cautions": ["Some of these results are doubtful; see the notes after them."], "at_300_k_w_per_m_k": 1.39, "along_x_y_and_z_at_300_k_w_per_m_k": [1.52, 1.33, 1.32], "by_temperature_w_per_m_k": {"100 K": 0.524, "150 K": 0.853, "200 K": 1.09, "250 K": 1.27, "300 K": 1.39, "400 K": 1.55, "500 K": 1.64, "600 K": 1.7}, "notes_on_the_results": {"cautions": ["In this cell, halving or doubling the Gaussian changes the value at 300 K by 13%.", "In this cell, halving or doubling the Gaussian changes the value at 100 K by 27%."]}}, "dielectric_response": {"method": "Perturbation theory in r²SCAN+rVV10 by our DFT code, on a shifted 2×2×2 mesh, with the ions' part from the harmonic modes at Γ. One soft mode can dominate that part in a cell.", "known_error": "These weren't checked against measurements, and defect levels in a quenched cell's gap can inflate them. In 16 cells the electronic constant was a median 7% above that of a method in VASP, and the static one 11%.", "electronic_dielectric_constant": 7.44, "static_dielectric_constant": 12.2, "mean_born_charges_e": {"B": 1.56, "C": -2.42, "H": -0.03, "Si": 2.71}}, "notes_on_the_results": {"remarks": ["1 of the 6 melts ended with crystallites or stacked layers, and is left out."]}, "run_times": ["r²SCAN+rVV10 relaxation, perturbation theory with a field and Allen–Feldman sums in our DFT code (106 atoms): 595 s on 16 vCPUs (AMD EPYC)."]}